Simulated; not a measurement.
{"material": "amorphous W₇₉N₂₁", "family": "amorphous metals", "design": {"base": "W", "second": "N", "second_percent": 21, "third": null, "third_percent": 0, "fourth": null, "fourth_percent": 0}, "nominal_atomic_percent": {"N": 21.0, "W": 79.0}, "method": "One cell of this glass, which learned potentials quenched from the melt and DFT then relaxed. One cell's values scatter about the glass's. Where there is nitrogen, springs keep its atoms from pairing while a cell is hot, so a real melt might lose that nitrogen as gas. So fast a quench leaves more disorder than a real glass has, and the composition may really crystallise or unmix. VASP then calculated the cells in r²SCAN at one k-point, without spin. A cell counts as relaxed if no force is over 0.15 eV/Å. For the moduli, our DFT code relaxed the atoms of this cell further, to a tolerance of 0.01 eV/Å, in r²SCAN at one k-point, at VASP's volume and with spin treated as in VASP. No atom moved by more than 0.02 Å. Our DFT code then relaxed the atoms again under each of six strains, at ±1%. A cell gives no moduli if an atom then moves by over 0.15 Å. One k-point is coarse for a metal, so a finer mesh could move the moduli either way. The moduli are Voigt's averages, an upper bound. Neighbours are counted within the mean of their solid-angle shells (but within 0.4 Å of the sum of their covalent radii for a pair with N), and their means are over the atoms. The mean bond length averages each kind of bond's median. The formation energy is from the elements' crystals and molecules, whose runs had their own cutoff and k-meshes, with no correction.", "check_against_measurements": {"summary": "Against measurements on amorphous metals, this method's mean error, and its root-mean-square error in a change, were: density 3% high and 9% (31 cases); Young's modulus 9% low and 17% (58 cases, and 2 with no value). Over amorphous materials of all sorts, they were 1% high and 2% for 50 bond lengths, and 1% high and 13% for 53 coordination numbers. No formation energy or thermal conductivity was compared. Magnetisations were compared almost only for alloys rich in Fe, Co and Ni. The spins start parallel, so a dilute alloy can keep a moment here and really be no ferromagnet, as Co₄₅Y₅₅ did, with 0.12 T. Moduli for which DFT relaxed the atoms under strain, as here, weren't compared with measurements. In those that were, a learned potential proposed how the atoms shift, which relaxes them less fully, and so gives stiffer values. So this record's method is probably further below measured moduli, on average, than that comparison shows.", "properties": {"density": {"bar": "missed, with an error in a change of 9%, against a bar of 5.5% and 80% for predicting no change", "least_change_taken_as_resolved": "10%"}, "Young's modulus": {"bar": "unchecked", "least_change_taken_as_resolved": "22%"}}}, "atoms_in_the_cell": {"N": 22, "W": 81}, "density_g_per_cm3": 16.846, "youngs_modulus_gpa": 223.384, "mean_coordination": 10.874, "mean_bond_length_angstrom": 2.755, "formation_energy_ev_per_atom": 0.162, "bulk_modulus_gpa": 250.617, "shear_modulus_gpa": 82.647, "failures": [], "structure_from_the_learned_potential": {"cubic_cell_side_angstrom": 11.429, "positions_angstrom": {"N": [[7.73, 11.282, 5.028], [1.294, 6.71, 9.814], [0.898, 5.212, 5.44], [2.221, 5.487, 1.975], [4.176, 1.349, 7.81], [5.705, 6.583, 7.87], [8.352, 0.475, 8.407], [3.047, 6.787, 8.026], [0.069, 9.263, 8.936], [7.854, 10.936, 1.71], [6.544, 3.977, 7.875], [7.17, 9.461, 7.246], [5.955, 6.995, 10.795], [9.891, 6.98, 10.704], [9.884, 4.946, 7.763], [9.559, 9.607, 10.864], [5.521, 9.763, 4.153], [4.242, 8.523, 0.855], [3.035, 9.477, 4.062], [7.973, 2.433, 3.939], [8.213, 8.31, 2.232], [5.299, 9.374, 8.97]], "W": [[8.077, 6.187, 2.102], [3.944, 10.81, 8.144], [5.912, 10.414, 5.938], [9.212, 3.811, 6.204], [0.994, 1.222, 5.873], [2.266, 9.418, 0.952], [3.688, 1.122, 5.841], [10.309, 5.417, 0.633], [2.526, 9.898, 6.126], [0.057, 3.536, 7.875], [6.318, 8.063, 1.069], [4.193, 8.051, 4.856], [3.713, 0.667, 1.038], [8.463, 8.297, 8.287], [1.662, 6.804, 6.428], [5.017, 1.308, 9.734], [8.182, 5.874, 4.673], [4.24, 5.786, 6.445], [7.972, 3.944, 0.602], [0.63, 7.162, 1.964], [7.906, 6.331, 10.595], [3.574, 3.434, 10.643], [6.362, 3.742, 9.861], [2.246, 2.354, 3.548], [3.769, 3.906, 1.988], [2.278, 1.961, 8.48], [2.449, 11.421, 10.343], [9.41, 3.754, 9.614], [2.39, 5.503, 4.037], [6.466, 4.407, 5.914], [4.794, 5.876, 9.505], [8.779, 9.67, 5.903], [9.305, 1.246, 5.042], [9.75, 6.729, 6.643], [8.103, 1.477, 10.361], [2.213, 3.72, 6.271], [4.642, 3.265, 7.648], [4.581, 9.767, 10.758], [11.419, 9.953, 2.258], [0.724, 3.614, 10.583], [6.737, 7.461, 6.323], [5.564, 5.378, 0.694], [9.682, 10.509, 9.083], [0.014, 3.387, 4.828], [0.27, 9.934, 10.836], [11.274, 8.686, 7.013], [0.934, 11.01, 8.029], [9.783, 8.17, 3.863], [10.913, 6.092, 9.229], [11.222, 1.276, 9.94], [5.77, 2.402, 0.799], [2.153, 5.728, 11.343], [9.67, 8.231, 0.861], [2.138, 11.142, 3.458], [11.018, 1.195, 3.074], [4.352, 3.575, 4.696], [6.45, 11.216, 0.39], [10.927, 5.843, 4.024], [4.519, 9.829, 2.446], [10.193, 2.527, 0.722], [6.575, 3.744, 3.101], [6.727, 10.769, 9.022], [11.231, 10.483, 5.064], [6.491, 1.64, 5.233], [6.881, 8.386, 3.787], [7.983, 1.521, 2.118], [9.635, 11.273, 0.606], [2.3, 5.0, 8.701], [1.332, 8.361, 4.177], [7.381, 2.106, 7.63], [10.082, 1.347, 7.523], [0.745, 4.007, 2.012], [4.839, 1.237, 3.253], [7.803, 5.57, 8.132], [4.349, 8.259, 7.606], [8.895, 10.566, 3.315], [9.408, 3.75, 3.122], [1.051, 0.983, 0.966], [2.005, 8.483, 8.935], [5.44, 6.054, 3.706], [3.627, 6.988, 1.96]]}}, "structure_relaxed_by_dft": {"cubic_cell_side_angstrom": 11.443, "positions_angstrom": {"N": [[7.7, 11.296, 4.994], [1.347, 6.724, 9.845], [0.86, 5.218, 5.432], [2.224, 5.462, 2.011], [4.128, 1.373, 7.852], [5.658, 6.62, 7.879], [8.39, 0.493, 8.443], [2.915, 6.895, 7.912], [0.039, 9.316, 8.938], [7.826, 10.948, 1.744], [6.627, 3.971, 7.83], [7.167, 9.52, 7.278], [6.038, 6.996, 10.854], [9.962, 6.93, 10.769], [9.975, 4.965, 7.786], [9.612, 9.557, 10.928], [5.491, 9.832, 4.156], [4.24, 8.498, 0.793], [2.985, 9.481, 4.12], [7.893, 2.424, 3.872], [8.231, 8.258, 2.238], [5.308, 9.418, 8.933]], "W": [[8.093, 6.158, 2.136], [3.93, 10.839, 8.114], [5.904, 10.387, 5.954], [9.249, 3.832, 6.258], [1.058, 1.195, 5.826], [2.306, 9.538, 0.992], [3.718, 1.148, 5.857], [10.321, 5.349, 0.641], [2.417, 9.914, 6.159], [0.081, 3.521, 7.909], [6.352, 8.044, 1.097], [4.197, 8.131, 4.88], [3.747, 0.643, 0.983], [8.476, 8.33, 8.213], [1.564, 6.849, 6.423], [5.032, 1.304, 9.757], [8.165, 5.884, 4.722], [4.211, 5.821, 6.472], [7.975, 3.889, 0.599], [0.676, 7.161, 2.009], [7.977, 6.288, 10.653], [3.685, 3.526, 10.598], [6.396, 3.743, 9.817], [2.249, 2.322, 3.533], [3.774, 3.925, 1.999], [2.285, 2.017, 8.514], [2.448, 11.411, 10.33], [9.427, 3.722, 9.628], [2.402, 5.57, 4.078], [6.461, 4.436, 5.892], [4.993, 5.877, 9.567], [8.747, 9.696, 5.84], [9.244, 1.282, 5.028], [9.759, 6.777, 6.624], [8.096, 1.402, 10.383], [2.195, 3.762, 6.279], [4.691, 3.258, 7.584], [4.585, 9.742, 10.722], [0.003, 9.923, 2.255], [0.787, 3.628, 10.577], [6.722, 7.45, 6.36], [5.633, 5.345, 0.747], [9.693, 10.544, 9.193], [11.408, 3.349, 4.871], [0.288, 9.973, 10.869], [11.212, 8.732, 7.026], [0.875, 11.062, 8.056], [9.781, 8.157, 3.857], [11.002, 6.044, 9.302], [11.225, 1.269, 9.975], [5.765, 2.394, 0.805], [2.153, 5.657, 11.389], [9.714, 8.175, 0.896], [2.162, 11.133, 3.462], [11.005, 1.163, 3.072], [4.315, 3.62, 4.697], [6.421, 11.226, 0.449], [10.913, 5.788, 4.004], [4.586, 9.829, 2.407], [10.228, 2.52, 0.714], [6.514, 3.75, 3.117], [6.735, 10.785, 8.987], [11.17, 10.515, 5.095], [6.456, 1.616, 5.245], [6.882, 8.413, 3.79], [7.988, 1.534, 2.078], [9.641, 11.282, 0.608], [2.355, 5.071, 8.682], [1.258, 8.393, 4.202], [7.401, 2.078, 7.61], [10.132, 1.32, 7.478], [0.736, 4.001, 2.071], [4.77, 1.236, 3.246], [7.908, 5.565, 8.174], [4.324, 8.297, 7.599], [8.961, 10.566, 3.279], [9.422, 3.725, 3.114], [1.053, 0.956, 1.011], [1.981, 8.553, 8.928], [5.425, 6.118, 3.714], [3.644, 6.986, 1.905]]}}, "run_times": ["tight r²SCAN relaxation in our DFT code, 6 runs (97 to 104 atoms): 31 to 143 s each on 16 vCPUs (AMD EPYC, Intel Xeon).", "r²SCAN relaxations in our DFT code at a strain of each sign, 25 runs (97 to 104 atoms): 47 to 175 s each on 16 vCPUs (AMD EPYC, Intel Xeon)."]}